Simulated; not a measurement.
{"formula": "ScSnO2F", "space_group": "P4mm", "property": "effective masses", "method": {"name": "r²SCAN without spin–orbit coupling or phonons, as the bare bands' conductivity masses, averaged over each edge's carriers at 300 K", "program": "The DFT code and BoltzTraP2 26.3.1", "known_error": "In our tests against HSE06 with spin–orbit coupling, r²SCAN's mean masses were 8% off for the electrons of 12 semiconductors and 13% off for the holes of nine, which were mostly too light."}, "notes": ["A carrier's mass is the harmonic mean over directions.", "The distance to the next band is the least at one k-point, among the states within 0.1 eV of the edge.", "Spin–orbit coupling on its heavy atoms can change the masses markedly.", "The remaining notes are on the crystal's structure and ground state.", "The gap in r²SCAN is typically 20 to 30% too narrow, by our tests."], "values": {"electron_mass_mₑ": 0.38, "electron_masses_by_direction_mₑ": {"in the ab plane": 0.42, "along c": 0.33}, "electron_density_of_states_mass_mₑ": 0.38, "effective_density_of_conduction_states_at_300_K_per_cm3": 5.8e+18, "conduction_bottom_at": "Z", "distance_to_the_next_conduction_band_eV": 1.26, "hole_mass_mₑ": 1.5, "hole_masses_by_direction_mₑ": {"in the ab plane": 1.2, "along c": 2.9}, "hole_density_of_states_mass_mₑ": 3.4, "effective_density_of_valence_states_at_300_K_per_cm3": 1.6e+20, "valence_top_at": "R", "distance_to_the_next_valence_band_eV": 2.36}, "structure": {"cell": {"a": 3.947, "c": 4.719}, "sites": [["Sc", "1a", 0, 0, 0], ["Sn", "1b", 0.5, 0.5, 0.3815], ["O", "2c", 0.5, 0, 0.1313], ["F", "1a", 0, 0, 0.5843]], "relaxed_in": "r²SCAN", "starting_structure": "a calculated one from the Open Quantum Materials Database"}, "ground_state": {"method": "r²SCAN", "program": "dft", "energy_above_hull_meV_per_atom": 128, "magnetic_order": "none"}, "run_times": {"this_property": ["r²SCAN single point with band energies, 6 runs (5 atoms, 128 k-points): from 7 s (bands at 35 k-points) to 12 s (bands at 320 k-points) on 4 vCPUs (AMD EPYC), summing to 57 s.", "BoltzTraP2, band interpolation and Boltzmann transport (5 atoms, 2 bands, 599 irreducible k-points): 45 s on 4 vCPUs (AMD EPYC).", "Together these used 6.8 vCPU-minutes."]}}